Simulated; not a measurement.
{"formula": "Ni8GeSi7", "space_group": "P-1", "property": "Bader charges", "method": {"name": "r²SCAN, with Bader's analysis of the density", "program": "our DFT code", "known_error": "In our tests on over 100 crystals, our DFT code's and VASP's mean charges of an element differed by 0.01 e in the median, and by about 0.3 e at most, in perchlorates, where our DFT code's match a calculation with all the electrons."}, "notes": ["Sites are numbered by element in the order of the structure's list, and are given only where an element's atoms differ by 0.05 e or more.", "A Bader charge is not an oxidation state: in a salt it's usually smaller, and in an alloy it also counts how the atoms share the space.", "Our own script averages the atoms' charges, and gives any maximum of the density on a bond between two like atoms of a non-metal or metalloid to those atoms.", "Electrons between the atoms, as in an electride, count as an atom's unless the density has a maximum there."], "structure": {"cell": {"a": 7.595, "b": 7.601, "c": 8.454, "alpha": 114.23, "beta": 114.23, "gamma": 94.96}, "sites": [["Ni", "2i", 0.0291, 0.3311, 0.3689], ["Ni", "2i", 0.0925, 0.2785, 0.8823], ["Ni", "2i", 0.164, 0.9787, 0.6308], ["Ni", "2i", 0.2211, 0.9097, 0.1235], ["Ni", "2i", 0.2841, 0.593, 0.8788], ["Ni", "2i", 0.343, 0.5288, 0.375], ["Ni", "2i", 0.4124, 0.2215, 0.1267], ["Ni", "2i", 0.4712, 0.161, 0.625], ["Ge", "2i", 0.0529, 0.6401, 0.3746], ["Si", "2i", 0.1126, 0.1919, 0.1249], ["Si", "2i", 0.1389, 0.0536, 0.3737], ["Si", "2i", 0.1954, 0.611, 0.1238], ["Si", "2i", 0.3077, 0.8912, 0.8758], ["Si", "2i", 0.3594, 0.4432, 0.6238], ["Si", "2i", 0.3886, 0.3074, 0.8754], ["Si", "2i", 0.447, 0.8625, 0.6262]], "relaxed_in": "r²SCAN", "starting_structure": "an ordered model of a disordered alloy, made by putting other elements into a structure from the Materials Project or the Crystallography Open Database and relaxing it with the learned potential PET-OMat"}, "values": {"mean_charges_e": {"Ni": -0.47, "Ge": 0.2, "Si": 0.5}, "charges_of_unlike_sites_e": {"Ni1": -0.45, "Ni2": -0.44, "Ni3": -0.43, "Ni4": -0.5, "Ni5": -0.5, "Ni6": -0.43, "Ni7": -0.5, "Ni8": -0.49}, "mean_basin_volumes_Å3": {"Ni": 12.0, "Ge": 13.7, "Si": 11.9}}, "ground_state": {"method": "r²SCAN", "program": "our DFT code", "energy_above_hull_meV_per_atom": 12, "magnetic_order": "none"}, "run_times": {"this_property": ["Our DFT code, r²SCAN single point with Bader charges (32 atoms, 294 k-points): 2.9 min on 16 vCPUs (AMD EPYC)."]}}